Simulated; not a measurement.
{"formula": "C10H8ClN3O4", "space_group": "P2_1", "property": "electric field gradients and quadrupole couplings", "method": {"name": "r²SCAN+rVV10", "program": "dft", "known_error": "In our tests on 74 crystals, 83 quadrupole couplings of various elements lay typically 10% from the measured ones, and within 25% four times in five, though small ones can be far off."}, "notes": ["The gradients are for atoms at rest. Vzz is the tensor's principal value of largest size. A coupling is the size of eQVzz/h, for the isotope's tabulated quadrupole moment Q (Stone, IAEA, INDC(NDS)-0833, 2021). A site's number counts its element's sites in the structure's order.", "Our tests had no ²H, and no ¹⁴N in a molecule. Where water or a CH₃, NH₃ or NH₄ group turns, a measured coupling is an average, and can be far smaller.", "The remaining notes are on the crystal's structure and ground state.", "In a crystal of molecules, the gap in r²SCAN+rVV10 was typically 35 to 45% narrower than by G₀W₀ in our tests."], "values": {"sites": {"C1": {"Vzz_1e21_V_per_m2": 2.84, "asymmetry": 0.23}, "C2": {"Vzz_1e21_V_per_m2": 3.06, "asymmetry": 0.2}, "C3": {"Vzz_1e21_V_per_m2": -3.15, "asymmetry": 0.71}, "C4": {"Vzz_1e21_V_per_m2": 3.51, "asymmetry": 0.1}, "C5": {"Vzz_1e21_V_per_m2": 3.35, "asymmetry": 0.31}, "C6": {"Vzz_1e21_V_per_m2": 2.67, "asymmetry": 0.25}, "C7": {"Vzz_1e21_V_per_m2": -2.77, "asymmetry": 0.18}, "C8": {"Vzz_1e21_V_per_m2": -2.98, "asymmetry": 0.67}, "C9": {"Vzz_1e21_V_per_m2": -2.59, "asymmetry": 0.31}, "C10": {"Vzz_1e21_V_per_m2": -1.8, "asymmetry": 0.1}, "H1": {"Vzz_1e21_V_per_m2": 2.87, "asymmetry": 0.06, "isotope": "2H", "quadrupole_coupling_size_MHz": 0.198, "highest_NQR_line_MHz": 0.151}, "H2": {"Vzz_1e21_V_per_m2": 2.87, "asymmetry": 0.11, "isotope": "2H", "quadrupole_coupling_size_MHz": 0.198, "highest_NQR_line_MHz": 0.154}, "H3": {"Vzz_1e21_V_per_m2": 2.69, "asymmetry": 0.04, "isotope": "2H", "quadrupole_coupling_size_MHz": 0.186, "highest_NQR_line_MHz": 0.141}, "H4": {"Vzz_1e21_V_per_m2": 1.83, "asymmetry": 0.18, "isotope": "2H", "quadrupole_coupling_size_MHz": 0.126, "highest_NQR_line_MHz": 0.1}, "H5": {"Vzz_1e21_V_per_m2": 2.85, "asymmetry": 0.06, "isotope": "2H", "quadrupole_coupling_size_MHz": 0.197, "highest_NQR_line_MHz": 0.15}, "H6": {"Vzz_1e21_V_per_m2": 2.96, "asymmetry": 0.07, "isotope": "2H", "quadrupole_coupling_size_MHz": 0.204, "highest_NQR_line_MHz": 0.157}, "H7": {"Vzz_1e21_V_per_m2": 1.9, "asymmetry": 0.19, "isotope": "2H", "quadrupole_coupling_size_MHz": 0.131, "highest_NQR_line_MHz": 0.105}, "H8": {"Vzz_1e21_V_per_m2": 2.94, "asymmetry": 0.1, "isotope": "2H", "quadrupole_coupling_size_MHz": 0.203, "highest_NQR_line_MHz": 0.157}, "O1": {"Vzz_1e21_V_per_m2": -12.0, "asymmetry": 0.57, "isotope": "17O", "quadrupole_coupling_size_MHz": 7.42, "highest_NQR_line_MHz": 2.11}, "O2": {"Vzz_1e21_V_per_m2": -12.2, "asymmetry": 0.56, "isotope": "17O", "quadrupole_coupling_size_MHz": 7.58, "highest_NQR_line_MHz": 2.16}, "O3": {"Vzz_1e21_V_per_m2": -21.8, "asymmetry": 0.7, "isotope": "17O", "quadrupole_coupling_size_MHz": 13.5, "highest_NQR_line_MHz": 3.76}, "O4": {"Vzz_1e21_V_per_m2": -22.1, "asymmetry": 0.66, "isotope": "17O", "quadrupole_coupling_size_MHz": 13.7, "highest_NQR_line_MHz": 3.82}, "N1": {"Vzz_1e21_V_per_m2": 3.19, "asymmetry": 0.35, "isotope": "14N", "quadrupole_coupling_size_MHz": 1.58, "highest_NQR_line_MHz": 1.32}, "N2": {"Vzz_1e21_V_per_m2": -2.49, "asymmetry": 0.06, "isotope": "14N", "quadrupole_coupling_size_MHz": 1.23, "highest_NQR_line_MHz": 0.943}, "N3": {"Vzz_1e21_V_per_m2": 3.16, "asymmetry": 0.37, "isotope": "14N", "quadrupole_coupling_size_MHz": 1.56, "highest_NQR_line_MHz": 1.31}, "Cl": {"Vzz_1e21_V_per_m2": 35.9, "asymmetry": 0.13, "Vzz_axis": "towards a neighbouring C", "isotope": "35Cl", "quadrupole_coupling_size_MHz": 71.0, "highest_NQR_line_MHz": 35.6}}}, "structure": {"cell": {"a": 9.001, "b": 5.662, "c": 10.529, "beta": 97.53}, "sites": [["C", "2a", 0.0147, 0, 0.3161], ["C", "2a", 0.0562, 0.1665, 0.412], ["C", "2a", 0.1056, 0.8017, 0.3097], ["C", "2a", 0.1279, 0.5445, 0.7734], ["C", "2a", 0.1841, 0.1398, 0.499], ["C", "2a", 0.2334, 0.7666, 0.3969], ["C", "2a", 0.2488, 0.0685, 0.0681], ["C", "2a", 0.2692, 0.9377, 0.4903], ["C", "2a", 0.3618, 0.1709, 0.1483], ["C", "2a", 0.4404, 0.824, 0.0915], ["H", "2a", 0.0142, 0.82, 0.5829], ["H", "2a", 0.1366, 0.1279, 0.0355], ["H", "2a", 0.2177, 0.2708, 0.5722], ["H", "2a", 0.2368, 0.7268, 0.975], ["H", "2a", 0.3018, 0.61, 0.3942], ["H", "2a", 0.3682, 0.3365, 0.1986], ["H", "2a", 0.4117, 0.5424, 0.7884], ["H", "2a", 0.4901, 0.171, 0.9146], ["O", "2a", 0.1187, 0.5605, 0.891], ["O", "2a", 0.2433, 0.5689, 0.7192], ["O", "2a", 0.4177, 0.0356, 0.6778], ["O", "2a", 0.4878, 0.7446, 0.567], ["N", "2a", 0.3008, 0.8527, 0.0336], ["N", "2a", 0.4004, 0.9033, 0.5846], ["N", "2a", 0.4798, 0.0152, 0.1613], ["Cl", "2a", 0.056, 0.5867, 0.1946]], "relaxed_in": "r²SCAN+rVV10", "starting_structure": "a measured one from the Crystallography Open Database"}, "ground_state": {"method": "r²SCAN+rVV10", "program": "dft", "energy_above_hull_meV_per_atom": 359, "magnetic_order": "none"}, "notes_on_the_results": {"notes": ["Among the atoms of Cl, Vzz lies along 2 different directions.", "By Löwdin's projections, Cl's p orbital along the axis of Vzz holds 1.26 electrons, and the two across it 1.93 each on average. These counts move charge from anions to cations, so they compare only between sites with like neighbours, and to about 0.03 electron. In our tests such counts followed large changes of a gradient, but not always those of about 10%.", "The remaining notes are on the crystal's structure and ground state.", "Its volume ends 7% smaller than in the measured structure from which it began. The calculation leaves out thermal and zero-point expansion."]}, "run_times": {"this_property": ["r²SCAN+rVV10 single point with electric field gradients (52 atoms, 80 k-points): 44 s on 16 vCPUs (Intel Xeon).", "r²SCAN+rVV10 single point (52 atoms, 80 k-points): 58 s on 16 vCPUs (Intel Xeon).", "Together these used 27 vCPU-minutes."]}}